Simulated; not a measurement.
{"formula": "Rb2ThF6", "space_group": "P-62m", "property": "phonon spectrum", "method": {"name": "harmonic phonons by finite displacements in r²SCAN", "program": "The DFT code for the forces and phonopy 4.13 for the interpolation, with our own scripts for the force constants and sums", "known_error": "In our tests of r²SCAN on insulators without moments, the highest optical frequency at Γ, without any longitudinal shift, was typically 1.3% from the measured one (91 crystals) and the entropy at 298 K 1.2% (62), with nine in ten within about 6 and 4%, but one soft polar mode was 30% too low."}, "notes": ["The force constants are from frozen waves at 6 distinct wavevectors, on a superlattice that is at least 13 Å across.", "The LO–TO splitting is from Born charges and ε∞ found by perturbation theory with r²SCAN.", "The sums over the modes are given whether or not the crystal survives to each temperature, and leave out anharmonicity and thermal expansion.", "An instability between the calculated wavevectors could be missed, as could a weak one to a uniform strain.", "The Debye temperature is that of a Debye spectrum with the same mean frequency, and can lie far from the usual one, which rests on the sound waves.", "The dispersion's lines are in the reciprocal axes of the conventional cell, and run from Γ up to the wave that doubles the primitive cell. A point with * is interpolated, which is least sure for the lowest branches, and can make a real mode imaginary. At ζ = 0 the longitudinal modes have their shift for that direction.", "The vibrations are calculated without spin–orbit coupling, which can shift them with such heavy atoms.", "The remaining notes are on the crystal's structure and ground state.", "The gap of a halide in r²SCAN is typically 25 to 35% too narrow, by our tests."], "structure": {"cell": {"a": 6.854, "c": 3.837}, "sites": [["Rb", "2c", "1/3", "2/3", 0], ["Th", "1b", 0, 0, 0.5], ["F", "3f", 0.2201, 0, 0], ["F", "3g", 0.6657, 0, 0.5]], "relaxed_in": "r²SCAN", "starting_structure": "a measured one from the Crystallography Open Database"}, "values": {"has_imaginary_modes": false, "highest_frequency_cm-1": 453, "optical_frequencies_at_gamma_cm-1": [53, 65, 108, 108, 117, 117, 125, 161, 167, 167, 182, 182, 257, 267, 267, 268, 268, 272, 306, 306, 332, 332, 341, 442], "frequencies_at_zone_boundary_cm-1": {"M": [36, 41, 52, 55, 65, 80, 88, 115, 122, 126, 161, 169, 179, 180, 188, 242, 268, 268, 269, 271, 276, 301, 326, 339, 357, 412, 447], "L": [67, 80, 85, 85, 88, 94, 102, 103, 114, 116, 155, 159, 159, 168, 218, 244, 258, 264, 265, 273, 289, 322, 327, 329, 334, 358, 451], "A": [83, 83, 83, 85, 85, 94, 102, 102, 113, 113, 159, 162, 162, 166, 219, 260, 264, 264, 265, 265, 286, 322, 322, 325, 325, 370, 447]}, "dispersion_cm-1": {"(ζ, 0, 0)": {"ζ = 0": [0, 0, 0, 53, 65, 108, 108, 117, 125, 132, 161, 167, 171, 182, 182, 257, 267, 267, 268, 272, 290, 306, 306, 332, 341, 428, 442], "ζ = 1/4*": [23, 26, 46, 52, 61, 91, 97, 119, 124, 129, 161, 169, 178, 181, 181, 249, 267, 268, 268, 271, 282, 302, 318, 335, 352, 418, 447], "ζ = 1/2": [36, 41, 52, 55, 65, 80, 88, 115, 122, 126, 161, 169, 179, 180, 188, 242, 268, 268, 269, 271, 276, 301, 326, 339, 357, 412, 447]}, "(ζ, ζ, 0)": {"ζ = 0": [0, 0, 0, 53, 65, 108, 108, 117, 125, 132, 161, 167, 171, 182, 182, 257, 267, 267, 268, 272, 290, 306, 306, 332, 341, 428, 442], "ζ = 1/3*": [40, 52, 52, 55, 55, 63, 110, 110, 116, 124, 161, 180, 180, 180, 180, 241, 269, 269, 270, 270, 271, 308, 308, 351, 387, 387, 444], "ζ = 1/2": [36, 41, 52, 55, 65, 80, 88, 115, 122, 126, 161, 169, 179, 180, 188, 242, 268, 268, 269, 271, 276, 301, 326, 339, 357, 412, 447]}, "(0, 0, ζ)": {"ζ = 0": [0, 0, 0, 53, 67, 108, 108, 117, 117, 125, 167, 167, 182, 182, 245, 257, 267, 267, 268, 268, 306, 306, 332, 332, 341, 384, 442], "ζ = 1/4": [40, 40, 70, 73, 104, 104, 110, 110, 123, 138, 138, 139, 182, 182, 241, 248, 257, 257, 268, 268, 315, 317, 317, 329, 329, 377, 447], "ζ = 1/2": [83, 83, 83, 85, 85, 94, 102, 102, 113, 113, 159, 162, 162, 166, 219, 260, 264, 264, 265, 265, 286, 322, 322, 325, 325, 370, 447]}}, "density_of_states": {"bin_width_cm-1": 25, "percent_of_modes": [0, 3, 9, 11, 11, 6, 8, 6, 2, 4, 15, 3, 6, 6, 4, 1, 1, 2, 2]}, "mean_frequency_cm-1": 203, "mean_frequency_by_element_cm-1": {"Rb": 90, "Th": 131, "F": 253}, "debye_temperature_of_the_mean_frequency_K": 390, "widest_gap_cm-1": 14, "branch_groups": [{"branches": 26, "range_cm-1": [0, 428], "kinetic_energy_percent": {"F": 65, "Rb": 23, "Th": 12}}, {"branches": 1, "range_cm-1": [442, 453], "kinetic_energy_percent": {"F": 99}}], "zero_point_energy_meV_per_atom": 37.8, "vibrational_free_energy_meV_per_atom": {"50 K": 37, "100 K": 34, "200 K": 16, "298 K": -11, "600 K": -137, "1000 K": -363}, "vibrational_entropy_J_per_K_mol_atoms": {"50 K": 3.7, "100 K": 10.5, "200 K": 22.5, "298 K": 31.1, "600 K": 47.6, "1000 K": 60.2}, "isochoric_heat_capacity_J_per_K_mol_atoms": {"50 K": 6.6, "100 K": 13.6, "200 K": 20.4, "298 K": 22.6, "600 K": 24.3, "1000 K": 24.7}, "isochoric_specific_heat_at_298_K_J_per_g_K": 0.394, "mean_on_site_force_constant_N_per_m": {"Rb": 47, "Th": 359, "F": 81}, "rms_displacement_along_one_axis_at_298_K_Å": {"Rb": 0.124, "Th": 0.084, "F": 0.12}, "rms_displacement_along_one_axis_at_0_K_Å": {"Rb": 0.05, "Th": 0.03, "F": 0.066}, "rms_displacement_by_axis_at_298_K_Å": {"Rb": {"c": 0.141, "perpendicular to c": 0.114}, "Th": {"c": 0.072, "perpendicular to c": 0.09}, "F": {"c": 0.116, "perpendicular to c": 0.122}}}, "ground_state": {"method": "r²SCAN", "program": "dft", "energy_above_hull_meV_per_atom": 0, "magnetic_order": "none"}, "notes_on_the_results": {"notes": ["The optical frequencies at Γ are without the shift of the longitudinal modes, which takes none above the highest.", "The zone's boundary is listed only where a wave doubles the cell. The softest mode there has 60% of its kinetic energy on Th, 22% on F and 18% on Rb, and moves the atoms mostly along c. Th moves furthest."]}, "run_times": {"this_property": ["r²SCAN single point, 29 runs: from 10 s (9 atoms, 96 k-points) to 30 s (18 atoms, 48 k-points) on 4 vCPUs (AMD EPYC), summing to 11 min.", "r²SCAN single point, 11 runs (36 atoms, 24 k-points): 11 to 26 s each on 16 vCPUs (AMD EPYC), summing to 3.0 min.", "r²SCAN DFPT permittivity and Born charges with their ground state (9 atoms, 96 k-points, further k-points of its own for the field's response): 16 s on 4 vCPUs (AMD EPYC).", "phonopy, phonon spectrum and thermal properties from given force constants (9 atoms): 3 s on 4 vCPUs (AMD EPYC).", "phonopy, phonon density of states from given force constants (9 atoms): 2 s on 4 vCPUs (AMD EPYC).", "phonopy, phonon dispersion from given force constants (9 atoms): 2 s on 4 vCPUs (AMD EPYC).", "Together these used 95 vCPU-minutes."]}}